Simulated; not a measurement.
{"formula": "Y2IrSi3", "space_group": "Fmmm", "property": "plasma frequency and Fermi velocity", "method": {"name": "r²SCAN", "program": "The DFT code and BoltzTraP2 26.3.1", "known_error": "In our tests on 28 metals, its plasma frequencies missed the measured ones by 13% in the median and were mostly too high, most of all in the magnets Fe and FeSn, at 1.7 and 2.6 times the measured."}, "notes": ["BoltzTraP2 interpolated the bands from 8557 irreducible k-points. The sums over the Fermi surface are at 300 K, without spin–orbit coupling. The plasma frequency is Drude's, unscreened. All electrons are taken to have one mean free path λ, which isn't calculated. Correlations that make electrons heavier are left out."], "values": {"plasma_frequency_eV": 2.47, "rms_fermi_velocity_1e5_m_per_s": 3.99, "resistivity_times_mean_free_path_1e-16_ohm_m2": 34.6, "lowest_plasma_frequency_eV": 2.23, "highest_plasma_frequency_eV": 2.6, "resistivity_times_mean_free_path_along_best_axis_1e-16_ohm_m2": 30.4, "resistivity_times_mean_free_path_along_worst_axis_1e-16_ohm_m2": 40.1}, "structure": {"cell": {"a": 8.156, "b": 8.124, "c": 14.045}, "sites": [["Y", "8f", 0.25, 0.25, 0.25], ["Y", "8g", 0.2477, 0, 0], ["Ir", "8i", 0, 0, 0.166], ["Si", "8i", 0, 0, 0.3323], ["Si", "16m", 0, 0.2503, 0.4161]], "relaxed_in": "r²SCAN", "starting_structure": "a calculated one from the Alexandria database"}, "ground_state": {"method": "r²SCAN", "program": "dft", "energy_above_hull_meV_per_atom": 0, "magnetic_order": "none"}, "notes_on_the_results": {"notes": ["The plasma frequency is 2.60 eV along b, 2.56 along a and 2.23 along c, with a root mean square of 2.47. On their own k-mesh, these sums have 0.28 states per eV and atom at the Fermi level.", "The resistivity times λ is 30.4 × 10⁻¹⁶ Ω m² along b, 34.6 along a and 40.1 along c, with a harmonic mean of 34.6."]}, "run_times": {"this_property": ["r²SCAN single point with band energies, 17 runs (12 atoms, 180 k-points): from 8 s (bands at 71 k-points) to 41 s (bands at 1,426 k-points) on 16 vCPUs (AMD EPYC), summing to 8.3 min.", "BoltzTraP2, band interpolation and Boltzmann transport, 5 runs (12 atoms, 6 bands): from 3 s (71 irreducible k-points) to 58 s (3,154 irreducible k-points) on 4 vCPUs (AMD EPYC), summing to 74 s.", "BoltzTraP2, band interpolation and Boltzmann transport (12 atoms, 6 bands, 8,557 irreducible k-points): 3.6 min on 32 vCPUs (Intel Xeon).", "Together these used 4.2 vCPU-hours."]}}